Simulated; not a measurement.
{"formula": "AcInTeO6", "space_group": "P-31c", "property": "electric field gradients and quadrupole couplings", "method": {"name": "r²SCAN", "program": "dft", "known_error": "In our tests on 74 crystals, 83 quadrupole couplings of various elements lay typically 10% from the measured ones, and within 25% four times in five, though small ones can be far off."}, "notes": ["The gradients are for atoms at rest. Vzz is the tensor's principal value of largest size. A coupling is the size of eQVzz/h, for the isotope's tabulated quadrupole moment Q (Stone, IAEA, INDC(NDS)-0833, 2021).", "Spin–orbit coupling is left out, which can move the gradients at and beside In and Te. In our tests it moved some heavy elements' by next to nothing, and Bi's in Bi₂Se₃ by over half.", "We haven't compared a gradient at Ac with measurement, so the known error doesn't cover it.", "The remaining notes are on the crystal's structure and ground state.", "The gap in r²SCAN is typically 20 to 30% too narrow, by our tests."], "structure": {"cell": {"a": 5.437, "c": 10.62}, "sites": [["In", "2c", "1/3", "2/3", 0.25], ["Ac", "2b", 0, 0, 0], ["Te", "2d", "2/3", "1/3", 0.25], ["O", "12i", 0.0318, 0.3865, 0.6455]], "relaxed_in": "r²SCAN", "starting_structure": "a calculated one from the Alexandria database"}, "values": {"sites": {"In": {"Vzz_1e21_V_per_m2": 6.36, "asymmetry": 0.0, "Vzz_axis": "along c", "isotope": "115In", "quadrupole_coupling_size_MHz": 119, "highest_NQR_line_MHz": 19.8}, "Ac": {"Vzz_1e21_V_per_m2": -17.1, "asymmetry": 0.0}, "Te": {"Vzz_1e21_V_per_m2": 1.53, "asymmetry": 0.0}, "O": {"Vzz_1e21_V_per_m2": 10.1, "asymmetry": 0.54, "isotope": "17O", "quadrupole_coupling_size_MHz": 6.26, "highest_NQR_line_MHz": 1.79}}}, "ground_state": {"method": "r²SCAN", "program": "dft", "energy_above_hull_meV_per_atom": 0, "magnetic_order": "none"}, "notes_on_the_results": {"notes": ["By Löwdin's projections, In's p orbital along the axis of Vzz holds 0.37 electrons, and the two across it 0.40 each on average. These counts move charge from anions to cations, so they compare only between sites with like neighbours, and to about 0.03 electron. In our tests an imbalance of under 0.2 electron followed the gradient poorly."]}, "run_times": {"this_property": ["r²SCAN single point with electric field gradients (18 atoms, 196 k-points): 43 s on 4 vCPUs (Intel Xeon).", "r²SCAN single point (18 atoms, 196 k-points): 61 s on 4 vCPUs (Intel Xeon).", "Together these used 6.9 vCPU-minutes."]}}